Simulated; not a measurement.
{"formula": "K4Cu3F10", "space_group": "I4/mmm", "property": "magnetic ground state among collinear orders", "method": {"name": "r²SCAN+U (U = 3 eV on Cu)", "program": "dft", "known_error": "It can choose the wrong order, or give one to a crystal that really has none, and on three antiferromagnets of divalent Cu in our tests, r²SCAN with a U made the strongest coupling 1.3 to 1.9 times the measured one. Its competing phases and elements may have used any of our builds. Put on one zero, their energies agreed within 0.13 meV per atom in nine of ten, but about one magnetic run in fifty ended in another state."}, "notes": ["The moments are spins alone, and a site's is that within a sphere whose radius is about 0.4 of its atom's shortest bond.", "A label such as Cu1 counts that element's sites, in the structure's order.", "In our tests on five chlorides and bromides, the gap in r²SCAN with a U was up to 1.5 eV too narrow. We have tested no fluoride, whose gap may be several eV too narrow."], "caution": "Some of these results are doubtful; see the notes after them.", "structure": {"cell": {"a": 4.137, "c": 27.82}, "sites": [["K", "4e", 0, 0, 0.3004], ["K", "4e", 0, 0, 0.4323], ["Cu", "2a", 0, 0, 0], ["Cu", "4e", 0, 0, 0.1381], ["F", "4c", 0, 0.5, 0], ["F", "4e", 0, 0, 0.0688], ["F", "4e", 0, 0, 0.2062], ["F", "8g", 0, 0.5, 0.1367]], "relaxed_in": "r²SCAN+U (U = 3 eV on Cu)", "starting_structure": "a calculated one from the Alexandria database"}, "values": {"magnetic_order": "antiferromagnetic", "kind_of_order_is_decided_in_this_method": true, "net_moment_μB_per_formula_unit": 0.0, "site_moments_μB": {"Cu1": [0.81, -0.81], "Cu2": [0.8, -0.8], "F3": [0.06, -0.06]}, "list_of_orders_from_another_structure_or_filling": [{"order": "spins opposed in none of the Cu1–Cu2 pairs at 4.04 Å, all of the Cu1–Cu1 pairs at 4.06 Å, all of the Cu2–Cu2 pairs at 4.06 Å and half at 6.94 Å", "energy_meV_per_magnetic_atom": -3.3}, {"order": "parallel spins", "energy_meV_per_magnetic_atom": 0}, {"order": "spins opposed in none of the Cu1–Cu2 pairs at 4.04 Å, none of the Cu1–Cu1 pairs at 4.06 Å, none of the Cu2–Cu2 pairs at 4.06 Å and all at 6.94 Å", "energy_meV_per_magnetic_atom": 0.0}, {"order": "spins opposed in all of the Cu1–Cu2 pairs at 4.04 Å, all of the Cu1–Cu1 pairs at 4.06 Å, all of the Cu2–Cu2 pairs at 4.06 Å and half at 6.94 Å", "energy_meV_per_magnetic_atom": 0.9}, {"order": "the ground state's order (spins opposed in all of the Cu1–Cu2 pairs at 4.04 Å, half of the Cu1–Cu1 pairs at 4.06 Å, half of the Cu2–Cu2 pairs at 4.06 Å and half at 6.94 Å)", "energy_meV_per_magnetic_atom": 1.5}]}, "ground_state": {"method": "r²SCAN+U", "program": "dft", "energy_above_hull_meV_per_atom": 21}, "notes_on_the_results": {"notes": ["By their coarse meshes of k-points, the list's energies can be several meV off.", "The runs in the list of orders had another structure, spin state or filling of the orbitals than the ground state, so their energies don't measure the coupling of its spins.", "Learned potentials relaxed some other structures of this formula and put them higher, and DFT didn't calculate them, so one may still be lower.", "Spins are opposed in all of the Cu1–Cu2 pairs at 3.84 Å and in half of the Cu1–Cu1 pairs at 4.14 Å. The pairs that F bridges at over 140° are Cu–F–Cu at 3.84 Å (180°), all opposed; and Cu–F–Cu at 4.14 Å (178 to 180°), half opposed.", "This is the lowest state found from ten collinear starts. The list's distances and energies, per Cu, are from rougher runs with fewer k-points, on the structure to which parallel spins first relaxed. With the two compared states relaxed and with the full k-points, this state lies 33 meV per Cu below parallel spins. The order that is lowest in the list was relaxed too, and ended clearly higher. The list leaves out further states, from +0.2 up.", "Parallel spins gain 22 meV per Cu in another structure, to which an opposed order led, and the comparison allows for that.", "In its magnetic order, a distortion strains the crystal by up to 0.4%, which is averaged out in the structure that is given.", "The electrons with a U may settle in several states, and this is the lowest that a search found in this cell."]}}